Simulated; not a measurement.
{"formula": "Y2Mo4O15", "space_group": "P2_1/c", "property": "relaxed structure and ground state", "method": {"name": "BLYP", "program": "dft", "in_general": "The crystal is relaxed with density functional theory in a plane-wave PAW code, using BLYP, a GGA functional, with spin. DFT starts from a learned potential's guess (PET-MAD or PET-OMat) where that lies near the starting structure, and from the starting structure too where the guess goes far. A few collinear magnetic orders are tried wherever a moment survives, and the relaxation keeps the starting symmetry unless such an order lowers it. All this is at 0 K, for perfectly ordered crystals, without zero-point energy, spin–orbit coupling, a Hubbard U or long-range dispersion forces."}, "values": {"volume_Å3_per_atom": 17.57, "density_g_per_cm3": 3.61, "formation_energy_eV_per_atom": -2.644, "band_gap_eV": 3.26, "least_direct_gap_eV": 3.3, "magnetic_order": "none"}, "structure": {"cell": {"a": 7.213, "b": 9.735, "c": 10.846, "beta": 104.3}, "sites": [["Y", "4e", 0.2967, 0.0234, 0.7242], ["Mo", "4e", 0.1225, 0.0865, 0.1563], ["Mo", "4e", 0.4307, 0.7423, 0.9938], ["O", "2a", 0, 0, 0], ["O", "4e", 0.0257, 0.0238, 0.2802], ["O", "4e", 0.1202, 0.233, 0.6516], ["O", "4e", 0.2868, 0.6401, 0.3835], ["O", "4e", 0.2901, 0.6508, 0.0815], ["O", "4e", 0.3647, 0.0384, 0.1923], ["O", "4e", 0.3874, 0.1651, 0.8956], ["O", "4e", 0.4571, 0.127, 0.5918]], "relaxed_in": "BLYP", "starting_structure": "a measured one from the Crystallography Open Database", "before_relaxation": {"space_group": "P2_1/c", "cell": {"a": 6.819, "b": 9.591, "c": 10.53, "beta": 105.59}, "sites": [["Y", "4e", 0.2874, 0.023, 0.7232], ["Mo", "4e", 0.1211, 0.0951, 0.1561], ["Mo", "4e", 0.4183, 0.7432, 0.9887], ["O", "2a", 0, 0, 0], ["O", "4e", 0.0547, 0.028, 0.2933], ["O", "4e", 0.1112, 0.2242, 0.6464], ["O", "4e", 0.2545, 0.6345, 0.3824], ["O", "4e", 0.2776, 0.6528, 0.0796], ["O", "4e", 0.3781, 0.0569, 0.1832], ["O", "4e", 0.3824, 0.1682, 0.8995], ["O", "4e", 0.4782, 0.127, 0.6028]]}}, "measured": ["Measured at an unlisted temperature: a = 6.819 Å, b = 9.591 Å, c = 10.530 Å and β = 105.59° (Laufer et al., New Journal of Chemistry, 2013; COD 7054112). The relaxed volume is 11.2% larger. In the measured cell, the relaxed fractional coordinates put every atom within 0.24 Å of its measured place."], "notes_on_the_results": {"notes": ["Relaxed Y₂Mo₄O₁₅: space group P2_1/c, 42 atoms in the primitive cell, 17.57 Å³ per atom, 3.61 g/cm³", "Neighbours: Y has 7 O at 2.28 to 2.46 Å. Mo1 and Mo2 have 4 O at 1.76 to 1.90 Å [MoO₄ tetrahedron, angles 106 to 115°]. O1 has 2 Mo at 1.90 Å (180° apart). O2, O3, O4, O5, O6, O7 and O8 have 1 Mo at 1.76 to 1.79 Å and 1 Y at 2.28 to 2.46 Å. The shortest Y–Mo distance is 3.73 Å and Mo–Mo 3.81 Å.", "Formation energy: −2.644 eV per atom, from hcp Y (space group P6_3/mmc), bcc Mo (space group Im-3m) and O₂ molecules.", "Magnetism: no moments survive from a start with parallel spins.", "Band gap (BLYP): 3.26 eV, indirect, from the zone-boundary point k = (0.5, 0, 0) to Γ. The least direct gap is 3.30 eV, at Γ. Here k is in the reciprocal axes of the conventional cell."]}, "run_times": {"this_calculation": ["The learned potential PET-MAD, first guess at the structure, which DFT may not use (42 atoms): 17 s on 4 vCPUs (AMD EPYC).", "BLYP single point, 2 runs (42 atoms): 17 s (20 k-points, spin-polarised) and 18 s (60 k-points) on 16 vCPUs.", "BLYP relaxation, 2 runs (42 atoms): 9 s (16 k-points, 2 steps) and 38 s (20 k-points, 8 steps) on 16 vCPUs.", "BLYP single point with band energies, 2 runs (42 atoms, 16 k-points): 15 s (bands at 20 k-points) and 21 s (bands at 63 k-points) on 16 vCPUs (AMD EPYC).", "Together these used 33 vCPU-minutes."]}}